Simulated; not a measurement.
{"formula": "ZrRuPt2", "space_group": "P4/mmm", "property": "optical response and colour of a metal", "method": {"name": "r²SCAN", "program": "dft", "known_error": "In our tests on 21 metals, its reflectance near 633 nm missed the measured one by 4 percentage points in the median, but by 19 to 28 in copper, TiN and AuAl₂, and in an earlier test by 38 in VN."}, "notes": ["The spectrum is that of independent particles, without local fields or spin–orbit coupling. The free electrons' damping isn't calculated, but taken as 0.1 eV. The transitions between bands are smeared by 0.1 eV, and their lifetimes, which would smooth peaks and dips, are left out.", "A reflectance is a flat surface's at normal incidence, and the colour is that of its mirror reflection in daylight. They and ε are means over polarisations. The film is free-standing and has that mean ε, and the sunlight is AM1.5G. The sphere is far smaller than the wavelength, and a value for a range is a mean over photon energy. The dip is the lowest clear local minimum from 390 to 750 nm, and its place is only rough.", "The lowest plasmon is taken as the first energy at which ε₁ rises through zero with an ε₂ under 2, or under 5 if that zero is sharp. The strongest peak of energy loss can lie far higher. Over 8 eV ε₁ often grazes zero, so the plasmon can be many eV wide, and another zero could have counted. Its energy hasn't been tested against measurement."], "structure": {"cell": {"a": 3.926, "c": 4.097}, "sites": [["Zr", "1a", 0, 0, 0], ["Ru", "1c", 0.5, 0.5, 0], ["Pt", "2e", 0, 0.5, 0.5]], "relaxed_in": "r²SCAN", "starting_structure": "a calculated one from the Alexandria database"}, "values": {"unscreened_plasma_energy_of_free_electrons_eV": 5.1, "least_unscreened_plasma_energy_over_polarisations_eV": 4.76, "polarisation_of_plasmon_and_onset": "along c", "lowest_plasmon_eV": 13.15, "interband_onset_eV": null, "reflectance_percent": {"450 nm": 57, "550 nm": 56, "633 nm": 49, "650 nm": 48}, "permittivity_at_633_nm": {"ε1": 12, "ε2": 20}, "dip_in_reflectance": {"wavelength_nm": 650, "reflectance_percent": 48}, "interband_ε2": {"0.5 eV": 37, "0.75 eV": 40, "1 eV": 38, "1.25 eV": 35, "1.5 eV": 27, "2 eV": 20, "3 eV": 33, "5 eV": 10}, "colour_CIELAB": {"L*": 79, "a*": -5, "b*": -3, "C*": 6}, "sunlight_absorbed_by_an_opaque_piece_percent": 41, "daylight_through_a_10_nm_film_percent": 15, "width_of_hyperbolic_range_eV": 0.0, "absorption_of_a_small_sphere_in_water_um2_per_um3": {"400 to 700 nm": 8.2, "700 to 1350 nm": 4.7}, "mean_interband_ε2_from_800_to_2500_nm": 36}, "ground_state": {"method": "r²SCAN", "program": "dft", "energy_above_hull_meV_per_atom": 27, "magnetic_order": "none"}, "notes_on_the_results": {"notes": ["The free electrons' plasma energy is 5.10 eV (4.8 across c and 5.7 along c). The plasmon is given for light polarised along c, where the crystal conducts best. That polarisation's ε₁ first rises through zero at 1.67 eV, but with an ε₂ of 15 that is too damped to count as a plasmon. The lowest zero that is sharp, or has little loss, is the plasmon at 13.15 eV.", "Up to 8 eV, the mean ε₂ of the transitions between bands has local peaks of 42 at 0.8 eV and 33 at 3.0 eV. For light polarised along c, the ε₂ of the transitions between bands is already over 1 at 0.3 eV, the lowest energy that is looked at, so no onset is given. A clear window, in which it stays under 1 just above the plasmon, is looked for only where the plasmon lies under 5 eV.", "At 633 nm, depending on the polarisation, it reflects 50% across c and 46% along c, a contrast of 4 points.", "Between 0.5 and 5 eV, a small sphere of it in water absorbs with its most prominent peak at 1.67 eV, where its cross-section for each volume is 7.9 μm² per μm³ and ε is −0.25 + 15i for the polarisation that absorbs most. By 5 eV that cross-section has risen further, to 48. The sphere's plasmon needs ε₁ near −3.5 and a small ε₂.", "From 0.69 eV to 1.67 eV, ε₁ is negative for one polarisation and positive for another, and that is the widest of several such stretches. But to count as hyperbolic it has to be larger in size than ε₂ in both, and no such range is 0.05 eV wide. Within that stretch it comes nearest at 1.12 eV, where ε is 10 + 38i across c and −14 + 40i along c."]}, "run_times": {"this_property": ["r²SCAN single point with independent-particle optics (4 atoms, 896 k-points, 448-point k-mesh for the optics, 73 bands, k·p interpolation between the k-points): 34 s on 4 vCPUs (AMD EPYC)."]}}